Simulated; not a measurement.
{"formula": "VFe4Ga3", "space_group": "Fmmm", "property": "plasma frequency and Fermi velocity", "method": {"name": "r²SCAN", "program": "The DFT code and BoltzTraP2 26.3.1", "known_error": "In our tests on 28 metals, its plasma frequencies missed the measured ones by 13% in the median and were mostly too high, most of all in the magnets Fe and FeSn, at 1.7 and 2.6 times the measured."}, "notes": ["BoltzTraP2 interpolated the bands from 3366 irreducible k-points. The sums over the Fermi surface are at 300 K, without spin–orbit coupling. The plasma frequency is Drude's, unscreened. All electrons are taken to have one mean free path λ, which isn't calculated. Correlations that make electrons heavier are left out.", "These are the figures of the magnetic order that is given, and can change much with that order.", "The remaining notes are on the crystal's structure and ground state.", "r²SCAN puts the magnetic metals Cr, Fe and Co too low in energy beside many of their compounds, so one that has been made can seem unstable, most of all where that element is among its competing phases.", "r²SCAN can give a metal moments that are too large, or that the real one lacks, and can choose the wrong order."], "caution": "The crystal's structure or ground state is in some doubt; see the notes after the results.", "values": {"plasma_frequency_eV": 2.12, "rms_fermi_velocity_1e5_m_per_s": 2.45, "resistivity_times_mean_free_path_1e-16_ohm_m2": 29.5, "lowest_plasma_frequency_eV": 1.75, "highest_plasma_frequency_eV": 2.66, "resistivity_times_mean_free_path_along_best_axis_1e-16_ohm_m2": 20.4, "resistivity_times_mean_free_path_along_worst_axis_1e-16_ohm_m2": 38.7}, "structure": {"cell": {"a": 5.707, "b": 6.288, "c": 11.084}, "sites": [["V", "4a", 0, 0, 0], ["Fe", "16j", 0.25, 0.25, 0.1233], ["Ga", "4b", 0, 0, 0.5], ["Ga", "8i", 0, 0, 0.2453]], "relaxed_in": "r²SCAN", "starting_structure": "a calculated one from the Alexandria database"}, "ground_state": {"method": "r²SCAN", "program": "dft", "energy_above_hull_meV_per_atom": 134, "magnetic_order": "antiferromagnetic"}, "notes_on_the_results": {"notes": ["The plasma frequency is 2.66 eV along b, 1.82 along a and 1.75 along c, with a root mean square of 2.12. On their own k-mesh, these sums have 0.35 states per eV and atom at the Fermi level.", "The resistivity times λ is 20.4 × 10⁻¹⁶ Ω m² along b, 37.3 along c and 38.7 along a, with a harmonic mean of 29.5.", "The remaining notes are on the crystal's structure and ground state.", "The crystal's relaxation began in space group I4/mmm with 8 atoms in the primitive cell, and didn't keep that symmetry.", "Against the structure on which the magnetic orders were first compared, the lowest one's relaxation strains the crystal by up to 6.7% and shifts atoms by up to 0.05 Å."]}, "run_times": {"this_property": ["r²SCAN single point with band energies, 18 runs (16 atoms, 432 k-points, spin-polarised): from 72 s (bands at 84 k-points) to 7.5 min (bands at 481 k-points) on 16 vCPUs, summing to 50 min.", "BoltzTraP2, band interpolation and Boltzmann transport, 4 runs (16 atoms, 16 bands): from 6 s (84 irreducible k-points) to 18 s (1,212 irreducible k-points) on 4 vCPUs (Intel Xeon), summing to 44 s.", "BoltzTraP2, band interpolation and Boltzmann transport (16 atoms, 16 bands, 3,366 irreducible k-points): 2.1 min on 32 vCPUs (AMD EPYC).", "Together these used 15 vCPU-hours."]}}